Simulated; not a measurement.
{"film": "amorphous InGaZnO₄", "defect": "one H in an oxygen vacancy", "method": "Plane-wave PAW DFT in VASP 6.6.1, with the potentials In_d, Ga_d_GW, Zn, O and H, at 450 eV, in a periodic amorphous cell of about 72 metal atoms, made self-consistent at the one k-point (¼, ¼, ¼). Each run begins with a rough one in PBEsol, which in a charged cell gives a BRMIX warning, as it starts from neutral atoms. Every run is a single point at a structure that r²SCAN relaxed in our DFT code, in a cell that a learned potential had quenched. A defect's structure is a minimum from a search about one site. It needn't be the lowest there, nor its charge the stable one. The cell has one defect for about 100 O, and a uniform background cancels any charge. Its O are matched to the perfect film's by the least movement, which also names any vacant site, and a distance from the defect is from the nearest of that site and its H. r²SCAN and LAK are meta-GGAs, and HSE06 is a screened hybrid. A shift is a core electron's binding energy, as XPS sees it, less its element's mean in the perfect cell. An initial-state shift has no hole, and is that of the depth of r²SCAN's 1s level, for the metals too. A shift with the hole comes from the cost in total energy of taking an electron from one atom's O 1s, In 3d, Ga 2p or Zn 2p shell and out of the cell, while the valence electrons relax, without spin, and the atoms and the other core electrons are held. That cost less the 1s level's depth is set against its mean over eight O, or two atoms of that metal, drawn at random from the perfect cell, and the difference is added to the initial-state shift. A defect's cell is aligned with the perfect one on the levels of the half of the atoms that lie furthest from the defect. The atoms described are any hydroxyl's O, the nearest metal to any H on metal and, where electrons are trapped, the nearby metal or pair of metals whose spheres gain most s electrons in r²SCAN. Beside an H, those must also match the metals that hold the electrons in our DFT code. If that leaves no O or no metal, the most changed one is added, which is that within 4 Å whose 1s level the defect moves most, up or down. In, Ga and Zn count as bonded to O within 2.65, 2.35 and 2.5 Å, and to H within 2.45, 2.2 and 2.25, and H to O within 1.3.", "film's_making": "The film is modelled by 8 cubic, periodic and stoichiometric cells of 168 atoms, with no surface and no hydrogen of their own. A learned potential cooled each from a melt, at 10 K/ps from 1,900 to 700 K, at no pressure. r²SCAN relaxed the cells to zero pressure, though a cube keeps a shear stress of about 1 GPa, and aged them: it put a vacancy (neutral, and +2) or a proton at each O, or a hydride beside each metal atom, relaxed, undid that and relaxed again, and kept any form that was over 0.04 eV lower with no O–O or metal–metal bond. A wider search can still find lower ones. A sputtered or ALD film isn't made so, and its structure may differ.", "known_errors": "An initial-state shift can have the wrong sign beside a defect: in our first 450 or so defects, r²SCAN's hole added 0.4 to 1.0 eV at a hydroxyl, and took 0.3 to 1.0 eV from a metal with trapped electrons, 0.2 ± 0.1 from a hydride's metal and 0.1 ± 0.2 from an O beside a vacancy. Beside a charged defect that was alone, with no free carriers, the shifts would be roughly 0.2 eV higher for each positive charge and lower for each negative one, which can be 100% of them, and that isn't added. The few drawn atoms leave the zero of the shifts with a hole unsure by about 0.04 eV, or 8% of a shift of 0.5 eV. In five defects' cells, a cutoff of 600 eV or four k-points moved r²SCAN's shifts by at most 0.01 eV, or 2% of their mean size. Between gases, such shifts were within about 5% of those of PySCF with all electrons, though each metal had only two or three gases. No larger cell was tried, and no second code has repeated a film.", "lab_check": "Against hydroxyls' measured O 1s shifts in eight crystalline hydroxides and oxyhydroxides, r²SCAN's were 14% (0.16 eV) off on average, mostly too small, which passes our bar of 25%. LAK's and HSE06's were 12% off. In amorphous InGaZnO₄, ZnGa₂O₄ and ZnAl₂O₄, seven separations of O 1s from a metal's line, less the same in that metal's own oxide, were 92% (0.23 eV) off in r²SCAN, which misses that bar, though the sources themselves scatter by 0.1 to 0.3 eV. The shifts of metal–metal bonds in GaSe and InSe had the right sign and were 33% too small, but are too few for a test. No shift at a vacancy or a hydride was checked.", "series": "XPS shifts: single H atoms in oxygen vacancies in amorphous InGaZnO₄", "cell": {"name": "cell 5, site 89", "atoms_with_no_defect": "In24 Ga24 Zn24 O96", "side_Å": 12.84, "film's_density_g/cm³": 5.84}, "charge": "+1", "hydrogen_is": "H on metal", "metals_about_the_vacant_site_in_the_perfect_film": "InZn3", "atoms_within_4_Å_of_the_defect_or_described_below,_by_their_numbers_in_this_cell,_xyz_in_Å": "the vacant site: 0.12 -0.09 0.30; H 167: 0.00 0.00 0.00; Zn 56: 1.11 -0.07 -1.42; Zn 54: -0.51 1.71 0.59; In 19: -1.31 -1.55 0.35; O 93: -2.59 0.24 0.23; O 98: 1.23 2.11 1.28; O 163: 2.73 -0.44 -0.08; Zn 61: 2.47 0.54 1.69; O 88: 0.28 -1.75 -2.22; O 82: 0.08 -3.12 0.22; O 137: -1.35 2.61 -0.94; O 114: -2.05 -1.50 2.30; O 81: 1.63 -0.36 3.22; O 85: 2.31 1.56 -1.81; Zn 57: -0.35 -1.29 3.37; O 102: 0.33 0.63 -3.40; O 87: -1.94 2.36 1.83; Ga 37: 1.08 -3.15 -1.33; O 121: -2.73 -2.10 -1.09; Ga 25: -3.49 -0.18 -1.40; In 4: 2.69 2.87 -0.12", "about_this_form": ["The film doesn't go back once this defect is undone, so its changes include a lasting rearrangement."], "atoms": [{"line": "O 1s of atom 137", "is": "the most changed O within 4 Å", "neighbours_(and_how_many_O_each_metal_has)": "Zn at 1.96 Å (3 O), In at 2.02 Å (5 O), In at 2.18 Å (6 O)", "from_the_defect_Å": 3.08, "in_the_perfect_film": "Zn at 2.02 Å (4 O), In at 2.05 Å (5 O), In at 2.25 Å (5 O), In at 2.34 Å (6 O)", "moved_from_there_Å": 0.24, "initial-state_shift_in_r²SCAN_eV": -0.07, "of_which_the_change_from_the_perfect_film_eV": -0.36, "shift_with_the_hole_eV": {"r²SCAN": -0.34, "LAK": -0.34, "HSE06": -0.35}}, {"line": "Zn 2p of atom 56", "is": "the nearest metal to an H on metal", "neighbours": "O at 2.04, 2.06, 2.14 and 2.25 Å; H at 1.80 Å; nearest metal Zn at 2.74 Å", "from_the_defect_Å": 1.8, "in_the_perfect_film": "O at 1.99, 2.07, 2.12, 2.17 and 2.21 Å; nearest metal Zn at 2.75 Å", "moved_from_there_Å": 0.04, "initial-state_shift_in_r²SCAN_eV": 0.92, "of_which_the_change_from_the_perfect_film_eV": 0.64, "shift_with_the_hole_eV": {"r²SCAN": 0.57, "LAK": 0.61, "HSE06": 0.59}}], "other_atoms_within_4_Å": {"columns": "the atom (and its neighbours), its distance from the defect in Å, its initial-state shift in r²SCAN, and the change in that from the perfect film, in eV", "rows": ["Zn 54 (3 O and 1 H, was 4 O) 1.88 0.60 0.56", "In 19 (4 O and 1 H, was 5 O) 2.04 0.41 0.49", "O 93 (In3Ga) 2.61 -0.15 0.06", "O 98 (InZn3) 2.65 0.03 0.01", "O 163 (InZn3) 2.66 -0.07 0.17", "Zn 61 (4 O) 2.80 0.13 0.02", "O 88 (InGaZn2) 2.84 0.27 0.10", "O 82 (InGaZn) 3.03 0.18 0.17", "O 114 (In2Zn2) 3.28 0.22 0.07", "O 81 (InZn3) 3.30 0.19 0.08", "O 85 (InGaZn2) 3.32 0.21 0.18", "Zn 57 (4 O) 3.32 -0.01 -0.03", "O 102 (InGaZn2) 3.48 0.11 -0.01", "O 87 (In2GaZn, was InGaZn) 3.55 0.13 0.07", "Ga 37 (4 O) 3.59 -0.19 0.04", "O 121 (In3Ga) 3.61 -0.01 -0.01", "Ga 25 (5 O) 3.77 -0.22 -0.06", "In 4 (6 O) 3.94 -0.29 -0.06"]}, "initial-state_shifts_in_r²SCAN_of_the_cell's_95_O": {"mean_change_from_the_perfect_film_of_the_12_within_4_Å_eV": 0.04, "greatest_eV": {"here": 0.79, "at_the_same_sites_in_the_perfect_film": 0.68}, "number_over_+0.8_eV": {"here": 0, "at_the_same_sites_in_the_perfect_film": 0}}, "rough_addition_to_the_shifts_beside_the_defect_if_it_were_alone,_with_no_background_or_free_carriers,_as_a_point_charge_in_the_film's_calculated_static_permittivity_eV": 0.2, "mean_seconds_for_one_hole_on_16_vCPUs,_with_the_last_two_starting_from_r²SCAN's_orbitals": {"the start in PBEsol": 194, "r²SCAN": 320, "LAK": 322, "HSE06": 2298}, "run_times": ["r²SCAN ground state, with core levels and field gradients, in VASP, 2 runs (168 atoms): 502 to 512 s each on 16 vCPUs (AMD EPYC).", "single points with a core hole in r²SCAN, then LAK, then HSE06, in VASP, 2 runs (168 atoms): 2,941 to 3,330 s each on 16 vCPUs (AMD EPYC, Intel Xeon).", "LAK ground state, with core levels and field gradients, in VASP (168 atoms): 1,117 s on 16 vCPUs (AMD EPYC).", "HSE06 ground state, with core levels and field gradients, in VASP (168 atoms): 3,663 s on 16 vCPUs (AMD EPYC)."]}